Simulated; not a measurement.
{"formula": "Ba5Ga6O14", "space_group": "Cmc2_1", "property": "band gap under pressure", "method": {"name": "r²SCAN, from cells of slightly less and more volume with the shape and atoms relaxed, at 0 K", "program": "dft", "known_error": "In our tests of r²SCAN on nine mostly stiff crystals without moments, the gap's dE/d ln V was on average 1.0 eV from the measured one and its dE/dP 7 meV per GPa, though a soft crystal's error per GPa can be many times that."}, "notes": ["The remaining notes are on the crystal's structure and ground state.", "The gap in r²SCAN is typically 20 to 30% too narrow, by our tests."], "caution": "Some of these results are doubtful; see the notes after them.", "values": {"gap_slope_with_pressure_meV_per_GPa": null, "gap_slope_with_log_volume_eV": null, "least_direct_gap_slope_with_log_volume_eV": -3.41, "hydrostatic_bulk_modulus_GPa": 82.4}, "structure": {"cell": {"a": 12.083, "b": 11.72, "c": 11.445}, "sites": [["Ba", "4a", 0, 0.0113, 0], ["Ba", "8b", 0.1433, 0.3345, 0.0407], ["Ba", "8b", 0.1539, 0.3652, 0.4706], ["Ga", "4a", 0, 0.1987, 0.2796], ["Ga", "4a", 0, 0.4922, 0.7584], ["Ga", "8b", 0.1364, 0.1545, 0.7362], ["Ga", "8b", 0.2413, 0.0959, 0.2573], ["O", "4a", 0, 0.1615, 0.6653], ["O", "4a", 0, 0.1936, 0.1234], ["O", "4a", 0, 0.355, 0.3132], ["O", "4a", 0, 0.494, 0.5995], ["O", "8b", 0.128, 0.4428, 0.8367], ["O", "8b", 0.127, 0.1434, 0.3569], ["O", "8b", 0.1504, 0.151, 0.8935], ["O", "8b", 0.2056, 0.0261, 0.6616], ["O", "8b", 0.2183, 0.2764, 0.6709]], "relaxed_in": "r²SCAN", "starting_structure": "a calculated one from the Materials Project"}, "ground_state": {"method": "r²SCAN", "program": "dft", "energy_above_hull_meV_per_atom": 42, "band_gap_eV": 3.52, "magnetic_order": "none"}, "notes_on_the_results": {"notes": ["With 2% less and more volume (steps of 0.02 in ln V), and the shape and atoms relaxed, the pressure changes by +1.71 and −1.59 GPa, which is a bulk modulus of 82.4 GPa. Each 1% of volume changes a by 0.34%, b by 0.30% and c by 0.36%.", "The r²SCAN gap changes by +65 meV when squeezed and by −77 meV when stretched. Those make no single slope, as the top of the valence bands moves to another k-point when squeezed. The squeezed side alone gives a dE/d ln V of −3.25 eV and the stretched side −3.84, and neither counts as a result.", "The least direct gap changes by +67 meV when squeezed and by −70 meV when stretched, so its dE/d ln V is −3.41 eV and its dE/dP is 41.4 meV per GPa.", "Its elastic constants didn't settle whether the structure is mechanically stable, and these results are for it with its symmetry kept."]}, "run_times": {"this_property": ["r²SCAN relaxation in a fixed cell, 6 runs (50 atoms, 60 k-points): from 72 s (3 steps) to 1.9 min (5 steps) on 16 vCPUs (AMD EPYC), summing to 9.1 min.", "r²SCAN single point with band energies, 3 runs (50 atoms, 16 k-points, bands at 13 k-points): 24 to 37 s each on 16 vCPUs (AMD EPYC), summing to 88 s.", "Together these used 2.8 vCPU-hours."]}}